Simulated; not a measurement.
{"title": "Diffusion of Bi through ScAl, by Sc vacancies", "series": ["Bi in intermetallic compounds, on a host atom's site", "Guests in ScAl, on the Sc site"], "method": "Plane-wave PAW DFT in our DFT code, in a neutral periodic cell of the ideal crystal, of fixed size, at 0 K, with no zero-point energy or spin–orbit coupling. The learned potential PET-OMat-S 1.0 proposed starting structures, and gives none of the values. r²SCAN relaxed them with quicker settings: a 2×2×2 k-mesh, a smearing of 0.2 eV, coarser grids, larger cores for a host's late metals, and plane waves that fade out around 390 eV. r²SCAN's energies are single points at those structures, on a 5×5×5 mesh (interpolated from a coarser one) with that cutoff at 390 eV and a search for lower electronic and magnetic states, and are extrapolated from a smearing of 0.1 eV to none. PBEsol, RPBE and optB86b-vdW gave single points on the coarse mesh, with spin only where r²SCAN has moments and with those structures stretched to each one's own lattice, and take r²SCAN's correction for the mesh.", "search": "The potential found 11 forms and tried 71 paths between them. r²SCAN then made 11 relaxations, screened the saddles that could matter by single points, and made 9 climbing-image elastic bands, from bent starts. No saddle's vibrations were calculated. The search allows one vacancy, within 6.1 Å of the guest, and at most one host atom on a wrong site, so it leaves out clusters of vacancies. This is diffusion through the perfect lattice, while in a real film grain boundaries are often much faster.", "definitions": "The migration barrier is the highest saddle of the lowest path found on which the guest can travel without end, over the defect's lowest form. The pair has to travel as a whole, so the vacancy must also get round the guest, or leave it and come back. A binding energy is positive where the two attract. The activation energies are the highest saddle over the lone guest on its site, with and without the cost of making the vacancy, and hold at low temperature while few guests are paired. But where a vacancy costs less than the binding energy, most guests on these sites are paired in equilibrium, so the one with equilibrium vacancies counts from the pair, and equals the migration barrier. Clusters aren't allowed for. A guest that prefers another sort of site has to pay that difference too. A removed host atom goes to a reservoir at either of two limits. Each is where the host meets that pure element (hexagonal close-packed Sc; face-centred cubic Al) or, if that comes first, where the other element's vacancies cost nothing. Each method has its own limits, which are named as in r²SCAN. These are outer bounds, which ignore antisites, the host's other compounds and any that the guest would form. A relaxation volume is by how much the defect would swell a free crystal, and directions are on the conventional cell's three axes.", "known_errors": "Against measurements, the main method's activation energies with equilibrium vacancies, taken at a pure element's chemical potential or midway between the two and not at these records' narrower limits, were 51% off on average (2.25 eV, and at worst 101% too high, for Mo in MoSi₂) for 10 cases in TiC, ZrC, NbC, NiAl, MoSi₂, TiSi₂, CoSi₂ and TiN, and 9 were too high. That misses our mark for the values. The other functionals erred alike. The cell's size and the search's limits explain a part. The rest, which wasn't tested, is probably that real samples are off stoichiometry, and diffuse by clusters of defects or along boundaries. So diffusion in a real film may be many decades faster. The barrier wasn't checked apart from the other terms. In tests, a final mesh 1.6 times as dense moved 9 barriers by 0.01 eV on average (0.4% of their size, and 0.03 eV at most), and 21 vacancies' formation energies by 0.03 eV on average (1.4% of their size, and 0.13 eV at most). Cells of twice the size moved 14 barriers by 0.09 eV on average (3.0% of their size, and 0.39 eV at most), and 12 vacancies' formation energies by 0.07 eV on average (2.3% of their size, and 0.29 eV at most). VASP in our DFT code's place moved 7 barriers by 0.01 eV on average (0.3% of their size, and 0.02 eV at most), and 4 vacancies' formation energies by 0.01 eV on average (0.3% of their size, and 0.02 eV at most). The search can miss a lower path or form. Of 53 routes that a test searched again, twice as hard and with other potentials, 4 ended with a saddle or a resting form over 0.1 eV lower, and 2 with one that much higher, by up to 23% of the barrier. Binding energies are less sure in proportion. The denser mesh moved 7 of them by 0.03 eV on average (9% of their size, and 0.06 eV at most), and the larger cells moved 10 by 0.04 eV (10%, and 0.14 eV at most).", "doubts": ["Some of these results are doubtful; see the notes after them."], "host": {"name": "ScAl", "structure": "CsCl type", "space_group": "Pm-3m (221)", "r²SCAN lattice constants, Å": [3.371, 3.371, 3.371], "r²SCAN bulk modulus, GPa": 81, "supercell": "108 sites, at least 14.3 Å from their images", "formation energy, eV per atom": {"r²SCAN": -0.49, "PBEsol": -0.47, "RPBE": -0.43, "optB86b-vdW": -0.48}, "r²SCAN mean Bader charges, e": {"Sc": 1.28, "Al": -1.28}, "r²SCAN chemical potentials, in eV from the pure elements'": {"Sc-rich": {"Sc": 0.0, "Al": -0.98}, "Al-rich": {"Sc": -0.98, "Al": 0.0}}}, "values": {"migration barrier, eV": {"r²SCAN": 1.53, "PBEsol": 1.61, "RPBE": 1.34, "optB86b-vdW": 1.5}, "vacancy's formation energy, eV": {"against pure Sc": {"r²SCAN": 1.25, "PBEsol": 1.28, "RPBE": 1.04, "optB86b-vdW": 1.15}, "Sc-rich": {"r²SCAN": 1.25, "PBEsol": 1.28, "RPBE": 1.04, "optB86b-vdW": 1.15}, "Al-rich": {"r²SCAN": 0.26, "PBEsol": 0.35, "RPBE": 0.17, "optB86b-vdW": 0.2}}, "activation energy with equilibrium vacancies, eV": {"Sc-rich": {"PBEsol": 2.26, "RPBE": 1.86, "optB86b-vdW": 2.04}, "Al-rich": {"r²SCAN": 1.53, "PBEsol": 1.61, "RPBE": 1.34, "optB86b-vdW": 1.5}}, "r²SCAN binding energy of a pair 5.84 Å apart, partly with the quicker settings, eV": 0.39, "the path's highest hop that moves the guest": {"in which": "an atom of Al moves 2.77 Å and an atom of Al moves 2.77 Å", "its top over the lowest pair, eV": {"r²SCAN": 1.51, "PBEsol": 1.53, "RPBE": 1.28, "optB86b-vdW": 1.39}}, "directions": "That barrier is for travel in all three dimensions."}, "rates": {"about": "Each is log₁₀ of a rate in s⁻¹, as ν exp(−E/kT) with that functional's energy. ν is 3.3 THz, the frequency in a sine-shaped well of the limiting hop's r²SCAN height, length and mass. That leaves out the entropy and the number of equivalent hops, which can add two or more decades, and an error of 0.1 eV is 0.75 decades at 400 °C.", "one pair's passages over the highest saddle": {"100 °C": {"r²SCAN": -8.1, "PBEsol": -9.2, "RPBE": -5.6, "optB86b-vdW": -7.7}, "400 °C": {"r²SCAN": 1.1, "PBEsol": 0.5, "RPBE": 2.5, "optB86b-vdW": 1.3}, "800 °C": {"r²SCAN": 5.3, "PBEsol": 5.0, "RPBE": 6.2, "optB86b-vdW": 5.5}}}, "the lowest form, in r²SCAN": {"form": "The guest is on a site of Al, 0.44 Å from its centre. Empty or shared site: Sc (2.5 Å from the guest). An atom of Al (3.1 Å from the guest) stands on a site of Sc.", "guest's nearest atoms' distances, Å": {"Sc": [2.93, 2.93, 3.0, 3.0, 3.11, 3.25], "Al": [3.05, 3.05, 3.05, 3.11, 3.69, 3.71, 3.71]}, "guest's Bader charge, e": -1.42, "guest's Bader volume, Å³": 33.4, "guest's moment, μB": 0.0, "relaxation volume, Å³": -5.4, "atoms around the guest (x y z from it, Å)": "Sc -1.46 2.07 -1.46; Sc 2.07 -1.46 -1.46; Sc -1.43 1.82 1.91; Sc 1.82 -1.44 1.91; Al -1.54 -1.54 2.14; Al -3.05 0.07 0.08; Al 0.07 -3.05 0.08; Sc 1.94 1.93 -1.47; Al 0.13 0.13 -3.11; Sc 1.88 1.88 1.88"}, "the highest saddle, in r²SCAN": {"on a hop in which": "an atom of Sc moves 3.77 Å", "that atom's nearest atoms' distances, Å": {"Al": [2.7, 2.72, 2.72], "Bi": [2.83]}, "guest's nearest atoms' distances, Å": {"Sc": [2.83, 2.9, 2.97, 2.98, 2.98, 2.98], "Al": [2.95, 3.09, 3.09, 3.24, 3.33]}, "guest's Bader charge, e": -1.59, "guest's Bader volume, Å³": 32.8, "guest's moment, μB": 0.0, "relaxation volume, Å³": 6.1, "atoms around the guest (x y z from it, Å)": "Sc 2.00 -0.04 -2.00; Sc -1.45 -2.05 1.45; Al -1.51 2.04 1.51; Sc -1.50 -1.60 -2.01; Sc 2.01 -1.61 1.49; Sc 1.94 1.69 1.49; Sc -1.49 1.69 -1.95; Al -3.09 0.03 -0.07; Al 0.07 0.02 3.09; Al 0.57 -3.13 -0.57; Al 0.53 3.25 -0.53"}, "path": {"about": "Energies here are r²SCAN's with the quicker settings, over form A, which is the lowest with the final ones. These hops can be repeated without end, and each round advances the guest by 2.38 Å along [1 1 0] on average.", "forms": {"A": {"energy, eV": 0.0, "form": "The guest is on a site of Al, 0.44 Å from its centre. Empty or shared site: Sc (2.5 Å from the guest). An atom of Al (3.1 Å from the guest) stands on a site of Sc."}, "B": {"energy, eV": 0.02, "form": "The guest lies off the sites, 0.72 Å from the nearest. Empty or shared sites: Al (0.7 Å from the guest), Sc (2.2 Å from the guest). An atom of Al (3.6 Å from the guest) stands on a site of Sc."}, "C": {"energy, eV": 0.26, "form": "The guest is on a site of Al, 0.49 Å from its centre. Empty or shared site: Sc (2.4 Å from the guest). An atom of Al (3.3 Å from the guest) stands on a site of Sc."}, "D": {"energy, eV": 0.52, "form": "The guest is on a site of Sc, 0.09 Å from its centre. Empty site: Sc (4.7 Å from the guest)."}}, "hops": [{"from": "B", "to": "C", "in which": "an atom of Sc moves 3.77 Å", "top, eV": 1.46}, {"from": "C", "to": "D", "in which": "an atom of Al moves 2.51 Å and the guest moves 2.37 Å", "top, eV": 1.16}, {"from": "D", "to": "C", "in which": "an atom of Al moves 2.51 Å and the guest moves 2.37 Å", "top, eV": 1.16}, {"from": "C", "to": "C", "in which": "an atom of Al moves 2.77 Å and an atom of Al moves 2.77 Å", "top, eV": 1.48}, {"from": "C", "to": "B", "in which": "an atom of Sc moves 3.77 Å", "top, eV": 1.46}]}, "notes_on_the_results": {"doubts": ["With the highest saddle the whole cell distorts (its far half by 0.18 Å), so that energy may depend much on the cell's size.", "In r²SCAN the guest and a vacancy on the Sc sites still attract by 0.39 eV when 5.84 Å apart. If that comes from the cell's size, that site's solution, binding and activation energies are off by up to as much.", "A host atom's hop limits the path, and atoms can take wrong sites well under its top. Cycles with two host atoms on wrong sites weren't tried, so the barrier is an upper bound.", "The host's atoms are arranged otherwise in the lowest pair than round the lone vacancy. The other methods take r²SCAN's choice for each, which may itself make their binding energies differ."]}, "run_times": ["r²SCAN relaxation of the perfect supercell, in our DFT code (108 atoms): 83 s on 16 vCPUs (AMD EPYC).", "r²SCAN single points at the full cutoff, on the fine mesh with a search for lower electronic states, and on the coarse mesh, in our DFT code, 10 runs (107 to 108 atoms): 26 to 31 s each on one H100.", "single points in PBEsol, RPBE, optB86b-vdW, in our DFT code, 4 runs (107 to 108 atoms): 9 to 36 s each on one H100.", "relaxations of a reference crystal or molecule in each functional, in our DFT code, 8 runs (1 to 6 atoms): 5 to 50 s each on 8 vCPUs (AMD EPYC, Intel Xeon, Intel Xeon 6975P-C).", "a search for forms and paths with the learned potential PET-OMat-S 1.0, which only proposes structures (107 atoms): 512 s on 8 vCPUs (AMD EPYC).", "a stretch of the search for the lowest path, which is many r²SCAN relaxations and elastic bands, in our DFT code (107 atoms): 233 s on one H100.", "a search for single sites' forms with the learned potential PET-OMat-S 1.0, which only proposes structures, 2 runs (107 to 108 atoms): 69 to 115 s each on 4 vCPUs (AMD EPYC, Intel Xeon).", "r²SCAN relaxations of one site, in our DFT code, 2 runs (107 to 108 atoms): 106 to 159 s each on 8 vCPUs (AMD EPYC, AMD EPYC 9755)."]}